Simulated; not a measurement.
{"material": "amorphous In₂O₃", "defect": "electrons trapped by the film itself, singly and as a closed-shell pair", "method": "These results are calculated by density functional theory, in the hybrid HSE06 unless a key names another functional. The film is modelled by 6 periodic cells, with no surface, which were chosen from 8 for a low energy and a wide gap. First the learned potential PET-MAD-S 1.6 quenched them from the melt at about 60 K/ps, with springs to keep hot anions from pairing. r²SCAN then aged each by keeping whichever of over 100 local disturbances lowered it, and r²SCAN+rVV10 relaxed it to zero stress. Plain r²SCAN then relaxed its atoms once more. Each site is one cell, with the deepest trap that was found in it at each charge. A pair can lie elsewhere than a single carrier, or switch several bonds, so U needn't be one trap's. Our plane-wave PAW DFT code relaxed each charge at fixed volume and spin, first in r²SCAN (500 eV) from distorted starts and from the neighbouring charges' structures, and then in HSE06 (450 eV) from the best of those, at the k-point (¼, ¼, ¼), with Γ too for the band edges. Spin–orbit coupling and zero-point motion are left out. Charged cells have Kumagai and Oba's correction, and vertical levels that of Gake et al., both in our own code, with the film's dielectric constants from perturbation theory in r²SCAN, at Γ in one to three of its cells.", "known_error": "In our tests, mostly on vacancies, H and main-group guests in oxides and nitrides, a site's thermodynamic level in HSE06 moved by 0.05 eV in VASP at the same structures (root mean square), by 0.2 in a cell four times as large, and by 0.2 with 60% more starts, which moved a mean of six sites by 0.1. Most hardly moved, and a few by 1 eV or more. Those starts moved HSE06's vertical levels by 0.4 eV, and formation energies in both HSE06 and r²SCAN by 0.2, apart from two sites in Si₃N₄. Where we compared them, HSE06's gaps of such cells lay from about 1.5 eV under measured ones (SiO₂ and AlN) to about 1 over (Nb₂O₅), so whether a level near an edge is in a real film's gap isn't settled.", "check_against_measurements": "In HSE06, eleven vertical levels in amorphous oxides were 0.9 eV from measured absorption, photoemission and detrapping energies (root mean square), which misses our bar of 0.6, though an absorption also has the attraction that these leave out. The error in a change was 1.2 eV, against 2.1 for predicting none. HSE06's thermodynamic levels in two silicate glasses failed against redox potentials in melts: under 80% of pairs were in order, and changes were worse than predicting none. A melt compensates each charge and these cells don't, and the errors follow the defect's charge, by about 1 eV for each unit.", "definitions": "A level is the Fermi level at which two relaxed charges are equal in energy, whatever barrier lies between them. A vertical level keeps the atoms of its first charge, and has no attraction between electron and hole. Each method's edges are its own highest filled and lowest empty levels of the same cell with nothing added. They can be tail states, and they and the film's own traps can lie on the miscoordinated atoms that a fast quench leaves. U is the level at which a charge gains an electron less that at which it loses one. A carrier counts as spread if under about half of it lies in a sphere of 15 atoms' volume. So small a cell can't hold a shallow, hydrogen-like state. A state with no unpaired electron is spin-restricted. Each method has its own state of each charge, which is the lowest that it found, except that one with a spread carrier has to be 0.7 eV lower to count. Charges that weren't tried can be lower, as the film itself can trap further carriers. A bond is any contact within 0.45 Å of the covalent radii's sum that no third atom bridges at over 80°. An atom's spin or share is that in its Voronoi cell.", "charges_tried": ["0", "−1", "−2"], "site": "5 of 6", "the_host_cells_atoms_by_number_of_bonds_in_r2scan": {"In": {"4": 1, "5": 16, "6": 25}, "O": {"3": 18, "4": 45}}, "structure_before_relaxing_made_from_the_r2scan_host": {"lattice_angstrom": [[11.082, 0.088, -0.515], [0.084, 11.219, 0.023], [-0.516, 0.017, 11.372]], "positions_angstrom": {"In1": [3.21, 7.1, 1.6], "In2": [7.76, 7.06, 2.15], "In3": [7.23, 2.77, 7.62], "In4": [1.59, 1.68, 11.07], "In5": [4.67, 5.06, 7.81], "In6": [4.17, 2.0, 8.85], "In7": [0.44, 5.51, 0.31], "In8": [4.69, 6.57, 4.82], "In9": [-0.03, 9.4, 11.03], "In10": [6.62, 4.74, 10.38], "In11": [10.27, 2.87, 4.94], "In12": [2.03, 4.19, 6.14], "In13": [7.79, 0.8, 4.27], "In14": [5.88, 9.59, 2.87], "In15": [7.46, 8.31, 5.59], "In16": [10.37, 0.81, 7.76], "In17": [8.93, 3.39, 1.87], "In18": [9.41, 5.43, 7.63], "In19": [0.04, 0.72, 2.55], "In20": [10.26, 8.63, 7.57], "In21": [7.61, 4.67, 4.9], "In22": [3.17, 10.27, 1.17], "In23": [5.38, -0.2, 6.3], "In24": [1.41, 6.4, 8.99], "In25": [2.42, 9.97, 8.76], "In26": [5.77, 4.24, 2.2], "In27": [1.27, 4.18, 2.99], "In28": [5.88, 1.47, 0.74], "In29": [9.35, 2.78, 10.25], "In30": [10.54, 6.9, 4.77], "In31": [8.58, 10.85, 1.21], "In32": [5.67, 8.15, 8.27], "In33": [0.11, 8.11, 2.44], "In34": [7.49, 10.87, 8.99], "In35": [2.67, 9.39, 4.57], "In36": [10.71, 10.42, 4.84], "In37": [3.27, 1.39, 3.31], "In38": [5.89, 9.52, -0.27], "In39": [2.15, 0.8, 6.39], "In40": [2.9, 4.56, 11.06], "In41": [8.24, 7.45, 10.25], "In42": [4.92, 3.01, 5.35], "O43": [6.7, 10.21, 4.72], "O44": [1.82, 8.74, 1.4], "O45": [0.97, 8.45, 9.26], "O46": [10.6, 10.17, 0.95], "O47": [9.93, 4.34, 0.31], "O48": [9.5, 8.92, 5.66], "O49": [8.37, 2.82, 3.85], "O50": [9.68, 10.19, 8.94], "O51": [6.86, 9.66, 7.29], "O52": [3.96, 1.11, 5.29], "O53": [8.23, 4.2, 9.09], "O54": [4.55, 5.49, 1.16], "O55": [7.71, 6.32, 0.2], "O56": [0.66, 10.52, 7.33], "O57": [10.6, 7.63, -0.2], "O58": [1.55, 10.74, 10.7], "O59": [6.84, 0.37, 2.34], "O60": [4.86, 2.38, 2.39], "O61": [2.57, 0.8, 8.45], "O62": [7.72, 5.04, 2.74], "O63": [6.73, 0.17, 10.93], "O64": [2.75, 3.33, 4.2], "O65": [5.63, 3.45, 9.09], "O66": [1.21, 6.13, 2.27], "O67": [6.93, 8.95, 9.85], "O68": [3.42, 7.65, 3.67], "O69": [1.97, 0.9, 1.71], "O70": [6.42, 7.64, 3.71], "O71": [8.74, 7.32, 8.28], "O72": [9.57, 11.17, 3.2], "O73": [7.42, 9.04, 1.39], "O74": [0.33, 4.84, 4.98], "O75": [9.01, 3.77, 6.41], "O76": [10.92, 2.77, 2.84], "O77": [11.05, 2.01, 9.34], "O78": [1.33, 0.1, 4.44], "O79": [5.76, 7.34, 6.39], "O80": [4.69, 11.21, 0.14], "O81": [4.67, 8.66, 1.22], "O82": [0.08, 6.66, 7.31], "O83": [2.88, 4.98, 8.99], "O84": [5.43, 4.7, 4.19], "O85": [6.99, 3.3, 0.66], "O86": [9.53, 1.6, 0.71], "O87": [5.79, 12.0, 8.19], "O88": [5.74, 6.25, 9.14], "O89": [3.49, 2.55, 10.79], "O90": [9.59, 0.9, 5.74], "O91": [1.75, 3.68, 0.8], "O92": [9.65, 7.33, 2.91], "O93": [4.15, 9.03, 9.37], "O94": [0.89, 2.47, 6.62], "O95": [6.27, 4.3, 6.54], "O96": [0.7, 8.58, 4.52], "O97": [3.92, 10.51, 3.19], "O98": [3.43, 9.99, 6.46], "O99": [1.84, 6.4, 11.13], "O100": [6.57, 1.68, 5.75], "O101": [8.49, 1.46, 8.64], "O102": [3.35, 5.79, 6.27], "O103": [3.7, 3.16, 7.07], "O104": [-0.19, 5.17, 9.62], "O105": [8.58, 6.38, 5.56]}}, "gap_in_hse06_ev": 2.21, "gap_in_r2scan_ev": 1.24, "levels": [{"charges": "0/−1", "above_valence_edge_in_hse06_ev": null, "below_conduction_edge_in_hse06_ev": null, "notes_on_hse06": ["Here there is no value, as a carrier is spread over the cell at charge −1."]}, {"charges": "−1/−2", "above_valence_edge_in_hse06_ev": null, "below_conduction_edge_in_hse06_ev": null, "notes_on_hse06": ["Here there is no value, as a carrier is spread over the cell at charge −1 and −2."]}, {"charges": "0/−2", "above_valence_edge_in_hse06_ev": null, "below_conduction_edge_in_hse06_ev": null, "notes_on_hse06": ["Here there is no value, as a carrier is spread over the cell at charge −2."]}], "states_in_hse06": [{"charge": "0", "unpaired_electrons": 0, "lowest_of_the_charges_tried_at_fermi_levels": "throughout the gap", "unpaired_electrons_tried_in_either_method": [0], "starts": {"HSE06": 1, "r²SCAN": 1}, "largest_force_ev_per_angstrom": 0.024}, {"charge": "−1", "unpaired_electrons": 1, "carriers": "some spread over the cell", "atoms_with_most_spin": [{"atom": "In35", "spin": 0.02, "bonds": "O at 2.10, O at 2.11, O at 2.13, O at 2.18, O at 2.30 Å"}], "unpaired_electrons_tried_in_either_method": [1], "starts": {"HSE06": 6, "r²SCAN": 11}, "largest_force_ev_per_angstrom": 0.014}, {"charge": "−2", "unpaired_electrons": 0, "carriers": "some spread over the cell", "unpaired_electrons_tried_in_either_method": [0], "starts": {"HSE06": 1, "r²SCAN": 26}, "largest_force_ev_per_angstrom": 0.021}]}